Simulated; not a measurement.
{"formula": "Li2Mg3H8", "space_group": "Cmce", "property": "electric field gradients and quadrupole couplings", "method": {"name": "r²SCAN", "program": "dft", "known_error": "In our tests on 74 crystals, 83 quadrupole couplings of various elements lay typically 10% from the measured ones, and within 25% four times in five, though small ones can be far off."}, "notes": ["The gradients are for atoms at rest. Vzz is the tensor's principal value of largest size. A coupling is the size of eQVzz/h, for the isotope's tabulated quadrupole moment Q (Stone, IAEA, INDC(NDS)-0833, 2021). A site's number counts its element's sites in the structure's order.", "Our tests had no ²H.", "The remaining notes are on the crystal's structure and ground state.", "The gap in r²SCAN is typically 20 to 30% too narrow, by our tests."], "caution": "Some of these results are doubtful; see the notes after them.", "structure": {"cell": {"a": 5.934, "b": 11.318, "c": 8.172}, "sites": [["Li", "8f", 0, 0.1192, 0.391], ["Mg", "4a", 0, 0, 0], ["Mg", "8e", 0.25, 0.3546, 0.25], ["H", "8f", 0, 0.0176, 0.7601], ["H", "8f", 0, 0.2506, 0.2549], ["H", "16g", 0.2407, 0.1158, 0.9812]], "relaxed_in": "r²SCAN", "starting_structure": "a calculated one from the Alexandria database"}, "values": {"sites": {"Li": {"Vzz_1e21_V_per_m2": 0.061, "asymmetry": 0.24, "isotope": "7Li", "quadrupole_coupling_size_MHz": 0.059, "highest_NQR_line_MHz": 0.03}, "Mg1": {"Vzz_1e21_V_per_m2": 1.14, "asymmetry": 0.09, "Vzz_axis": "at 70° to the line to its nearest atom, an H", "isotope": "25Mg", "quadrupole_coupling_size_MHz": 5.47, "highest_NQR_line_MHz": 1.64}, "Mg2": {"Vzz_1e21_V_per_m2": 0.95, "asymmetry": 0.75, "Vzz_axis": "along b", "isotope": "25Mg", "quadrupole_coupling_size_MHz": 4.59, "highest_NQR_line_MHz": 1.26}, "H1": {"Vzz_1e21_V_per_m2": -0.096, "asymmetry": 0.99, "isotope": "2H", "quadrupole_coupling_size_MHz": 0.0066, "highest_NQR_line_MHz": 0.0066}, "H2": {"Vzz_1e21_V_per_m2": -0.47, "asymmetry": 0.13, "isotope": "2H", "quadrupole_coupling_size_MHz": 0.033, "highest_NQR_line_MHz": 0.025}, "H3": {"Vzz_1e21_V_per_m2": -0.45, "asymmetry": 0.06, "isotope": "2H", "quadrupole_coupling_size_MHz": 0.031, "highest_NQR_line_MHz": 0.024}}}, "ground_state": {"method": "r²SCAN", "program": "dft", "energy_above_hull_meV_per_atom": 36, "magnetic_order": "none"}, "notes_on_the_results": {"notes": ["Where the asymmetry is near 1, Vzz's sign and axis say little."]}, "run_times": {"this_property": ["r²SCAN single point with electric field gradients (26 atoms, 160 k-points): 5 s on 16 vCPUs (Intel Xeon)."]}}